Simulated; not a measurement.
{"formula": "RbHg2FeF8", "space_group": "P-1", "property": "band gap", "method": {"name": "HSE06, without phonons or spin–orbit coupling, but for the values that name the coupling", "program": "dft", "known_error": "In our tests on 44 magnetic insulators of 3d metals, HSE06 missed the measured gap, mostly an edge of absorption, by 0.7 eV on average, and was usually too wide."}, "notes": ["Whether the gap is direct is judged in the zone of the magnetic cell, which is twice as large as the crystal's primitive cell and folds its bands.", "Excitations within a partly filled d shell can absorb light far below this gap.", "That is with the moments along c, and is only an estimate, since a magnet's band edges may be other states in the two methods.", "The remaining notes are on the crystal's structure and ground state.", "r²SCAN+U can choose the wrong magnetic order, or give one to a crystal that really has none."], "caution": "The crystal's structure or ground state is in some doubt; see the notes after the results.", "values": {"band_gap_eV": 3.9, "gap_type": "indirect", "least_direct_gap_eV": 4.21, "band_gap_with_spin_orbit_eV": 3.85, "sizes_of_the_largest_moments_within_atomic_spheres_μB": {"Fe": 4.08, "F": 0.1}}, "structure": {"cell": {"a": 4.992, "b": 5.359, "c": 7.564, "alpha": 103.38, "beta": 83.29, "gamma": 93.92}, "sites": [["Rb", "1a", 0, 0, 0], ["Hg", "2i", 0.4442, 0.5465, 0.2536], ["Fe", "1b", 0, 0, 0.5], ["F", "2i", 0.1014, 0.2641, 0.7087], ["F", "2i", 0.2055, 0.1725, 0.3334], ["F", "2i", 0.3068, 0.783, 0.506], ["F", "2i", 0.5499, 0.2703, 1.0156]], "relaxed_in": "r²SCAN+U (U = 2.5 eV on Fe)", "starting_structure": "a calculated one from the Alexandria database"}, "ground_state": {"method": "r²SCAN+U", "program": "dft", "energy_above_hull_meV_per_atom": 72, "band_gap_eV": 2.6, "band_gap_with_spin_orbit_eV": 2.55, "magnetic_order": "antiferromagnetic"}, "notes_on_the_results": {"notes": ["The gap with spin–orbit coupling is HSE06's, less the 0.05 eV that the coupling takes from the gap in r²SCAN+U on this structure.", "The remaining notes are on the crystal's structure and ground state.", "The crystal's relaxation moved far from the starting structure."]}, "run_times": {"this_property": ["HSE06 single point with band energies (24 atoms, 3×3×3 k-mesh, bands at 8 k-points, spin-polarised): 2.5 min on 16 vCPUs (Intel Xeon)."]}}